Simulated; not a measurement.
{"formula": "NaBeAs", "space_group": "P6_3/mmc", "property": "surface energy and band edges", "of": {"face": "(1 0 -1 0)", "termination": "half a plane of Na, with BeAs at 1.10 Å beneath it as cut"}, "method": {"name": "r²SCAN on a slab, with HSE06 for the band edges that are marked so", "program": "our DFT code", "known_error": "In our tests on ten faces, ionisation energies were on average 0.4 eV off in HSE06 and 0.8 in r²SCAN, and up to 1.1 and 1.7 too low (MgO), and seven faces' affinities 0.3 and 0.4 eV off on average, and up to 0.9 and 1.2; the surface energy is untested."}, "notes": ["The band edges are the crystal's own, and leave out the face's states in the gap.", "The cut leaves half of one plane on each side, and a face that ends in a whole plane can have very different values.", "The cut breaks 17.7 Na–As (3.13 Å) and 5.9 Be–As (2.20 Å) bonds per nm², for the two new faces together.", "The slab is bare and stoichiometric. A learned potential (PET-OMat) chose its cut and starting positions, from which r²SCAN relaxed it, with its middle held. A reconstruction may have been missed.", "The remaining notes are on the crystal's structure and ground state.", "The gap in r²SCAN is typically 20 to 30% too narrow, by our tests."], "caution": "Some of these results are doubtful; see the notes after them.", "values": {"surface_energy_J_per_m2": 0.91, "ionisation_energy_eV": 2.71, "electron_affinity_eV": 1.05, "ionisation_energy_hse06_eV": 2.99, "electron_affinity_hse06_eV": 1.01, "gap_at_face_eV": 1.52, "filled_surface_states_above_valence_top_eV": 0.15, "tensile_surface_stress_averaged_over_directions_N_per_m": -0.2, "outer_atoms_move_out_from_slab_middle_A": {"Na": 0.27}}, "structure": {"cell": {"a": 3.814, "c": 8.888}, "sites": [["Na", "2a", 0, 0, 0], ["Be", "2c", "1/3", "2/3", 0.25], ["As", "2d", "1/3", "2/3", 0.75]], "relaxed_in": "r²SCAN", "starting_structure": "a measured one from the Crystallography Open Database", "slab": {"atoms": 42, "thickness_A": 23.1, "surface_cell": {"a": 3.81, "b": 8.89, "gamma": 90.0}}}, "ground_state": {"method": "r²SCAN", "program": "our DFT code", "energy_above_hull_meV_per_atom": 0, "magnetic_order": "none"}, "notes_on_the_results": {"notes": ["Relaxing forms new Be–As bonds of 2.31 Å in place of severed ones.", "It moves As atoms by up to 1.2 Å, so the values are of a face that has rearranged, and may no longer end as it was cut.", "Another cut of this face gives 0.92 J/m².", "The remaining notes are on the crystal's structure and ground state.", "An estimate puts this formula's other structure higher. It rests on a stored DFT result in VASP's r²SCAN, shifted by a fit to the scale of our DFT code's r²SCAN. Only the shift depends on a structure that a learned potential relaxed."]}, "run_times": {"this_property": ["The learned potential PET-OMat, first guess at the structure, which DFT may not use (6 atoms): 6 s on 4 vCPUs (AMD EPYC).", "The learned potential PET-OMat, screening and relaxations of candidate slabs, 3 runs (at most 128 atoms): from 44 s (1 face) to 3.2 min (13 faces) on 16 vCPUs (Intel Xeon), summing to 4.7 min.", "Our DFT code, r²SCAN relaxation in a fixed cell, 8 runs (cell with vacuum): from 7 s (24 atoms, 15 k-points, 4 steps) to 31 s (72 atoms, 6 k-points, 4 steps) on 16 vCPUs (AMD EPYC), summing to 2.4 min.", "Our DFT code, r²SCAN single point, 6 runs (cell with vacuum): from 12 s (24 atoms, 40 k-points) to 32 s (72 atoms, 8 k-points) on 16 vCPUs (AMD EPYC), summing to 2.0 min.", "Our DFT code, r²SCAN single point, 9 runs: from 6 s (6 atoms, 144 k-points) to 38 s (30 atoms, 18 k-points, cell with vacuum) on 4 vCPUs (AMD EPYC), summing to 3.2 min.", "Our DFT code, r²SCAN single point with band energies, 4 runs (cell with vacuum): from 21 s (36 atoms, 40 k-points, bands at 26 k-points) to 59 s (72 atoms, 8 k-points, bands at 14 k-points) on 16 vCPUs (AMD EPYC), summing to 2.9 min.", "Our DFT code, r²SCAN single point with band energies (6 atoms, 108 k-points, bands at 1 k-point): 5 s on 4 vCPUs (AMD EPYC).", "Our DFT code, HSE06 single point with band energies (6 atoms, 108 k-points, bands at 6 k-points): 11 s on 16 vCPUs (AMD EPYC).", "Our DFT code, HSE06 single point, 4 runs (cell with vacuum): from 33 s (24 atoms, 15 k-points) to 78 s (48 atoms, 4 k-points) on 16 vCPUs (AMD EPYC), summing to 3.0 min.", "Together these used 4.3 vCPU-hours.", "These runs were for 4 cuts of its faces together."]}}